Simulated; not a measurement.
{"material": "TaS₂ on diamond(111)", "family": "contacts to diamond", "design": {"semiconductor": "diamond", "face": "(111)", "contact": "TaS2", "termination": null}, "name": "TaS₂ on diamond(111)", "semiconductor": "diamond", "semiconductor_face": "(111)", "contact": "TaS2", "contact_structure": "relaxed from COD 9007815", "contact_space_group": "P6_3/mmc", "spin": "none, so any magnetic order is left out", "terminating_element": null, "segregated_element": null, "method": "Periodic cells of alternating semiconductor and contact, each with two interfaces and its own orientation of the contact, which takes the strain. The learned potential PET-MAD chose each cell's endings and arrangement. Our DFT code then relaxed all but the semiconductor's middle in r²SCAN (PAW, 480 eV). A barrier joins r²SCAN's Fermi level to the bulk's HSE06 band edges through the electrostatic potential in that middle, with spin–orbit coupling in the valence edge. It and the interface energy are means of the cell's two interfaces. The interface energy is against the bulk semiconductor and the strained contact, whose strain energy is the learned potential's, at the chemical potentials given, which are in the middle of any range that is left free, and against the pure element for any added atoms. That with no reservoir has each cell at the potentials that favour it least, of those that the two crystals allow. A relaxation has settled once its forces are under 0.12 eV/Å and the next step promises under 0.03 eV, or once they are under 0.35 eV/Å and two steps have gained under 0.03 eV.", "check_against_measurements": {"summary": "This method failed its comparison with measurements on such contacts. Against published hole barriers of 38 contacts on bare or terminated diamond, it was 0.62 eV off (root mean square), and 0.31 eV too high on average. The difference between two contacts or terminations was 0.66 eV off, which ties with the 0.67 eV of predicting none. Compounds and interface energies are unchecked. That comparison came before terminated faces were made to keep their order, and a rerun of most of those cases was no better. The calculated gap is 5.30 eV, against a measured 5.47 (as quoted by Baumann and Nemanich, Journal of Applied Physics 83, 2072, 1998). So these values are this method's, and aren't known to be a real contact's.", "properties": {}}, "notes": ["with one cell, the barrier is that of the arrangement found, and another search could give a different one", "every interface is clean and at 0 K; the search lets the outer 3 to 4 Å of each crystal mix, which for a reactive metal can take up most or all of the contact, as that may be only 11 Å thick", "the search is short and can miss the lowest arrangement, and the barriers have no image lowering or band bending", "the k-mesh is shifted to leave out the zone's centre, so states at a band's very edge aren't sampled; a negative barrier means that the Fermi level lies in the band, and its size is rough", "VASP supplied the band edges' small steps from the k-mesh to the true extrema, and the spin–orbit shift"], "electron_barrier_eV": 4.15, "hole_barrier_eV": 1.14, "hse06_band_gap_eV": 5.3, "interface_energy_J_per_m2": 3.62, "interface_energy_with_no_reservoir_J_per_m2": 3.62, "values_are": "means over the cells", "cells_without_a_result": 0, "barrier_standard_error_eV": 0.14, "barrier_standard_error_is": "from the 0.14 eV by which such a contact's cells usually scatter", "chemical_potentials_against_the_elements_eV": {"C": 0.0, "Ta": -1.79, "S": -0.89}, "cells": [{"contact_face": "(0001)", "contact_strains_percent": [-0.2, -0.2], "area_angstrom2": 38.4, "formula": "C126S24Ta12", "electron_barrier_eV": 4.15, "hole_barrier_eV": 1.14, "interface_energy_J_per_m2": 3.62, "k_mesh": [6, 6, 1], "largest_force_eV_per_angstrom": 0.173, "relaxation_settled": true, "thickest_mixed_layer_angstrom": 0.0, "contact_atoms": 36, "contact_atoms_over_3.6_angstrom_from_the_semiconductors": 26, "structure_from_the_learned_potential": {"lattice_angstrom": [[-1.259, 6.541, 0.0], [-5.035, -4.361, 0.0], [2.521, 1.592, 40.055]], "species": ["S", "S", "Ta", "S", "S", "Ta", "C", "C", "C", "C", "C", "C", "C", "C", "C", "C", "C", "C", "C", "C", "C", "C", "C", "C", "C", "C", "C", "C", "C", "C", "C", "C", "C", "C", "C", "C", "C", "C", "C", "C", "C", "C", "C", "C", "C", "C", "C", "C", "C", "C", "C", "C", "C", "C", "C", "C", "C", "C", "C", "C", "C", "C", "C", "C", "C", "C", "C", "C", "C", "C", "C", "C", "C", "C", "C", "C", "C", "C", "C", "C", "C", "C", "C", "C", "C", "C", "C", "C", "C", "C", "C", "C", "C", "C", "C", "C", "C", "C", "C", "C", "C", "C", "C", "C", "C", "C", "C", "C", "C", "C", "C", "C", "C", "C", "C", "C", "C", "C", "C", "C", "C", "C", "C", "C", "C", "C", "C", "C", "C", "C", "C", "C", "Ta", "S", "S", "Ta", "S", "S", "S", "S", "S", "S", "Ta", "Ta", "Ta", "Ta", "S", "S", "S", "S", "S", "S", "S", "S", "Ta", "Ta", "Ta", "Ta", "S", "S", "S", "S"], "cartesian_positions_angstrom": [[-2.559, 2.87, -12.239], [-5.061, 0.667, -11.74], [-3.854, 2.083, -10.318], [-1.475, 1.121, -10.29], [-2.348, -1.873, -10.298], [-1.298, 3.652, -10.279], [-5.06, -1.429, -8.515], [-1.267, 0.754, -8.485], [-2.518, -1.487, -8.49], [-5.006, 2.881, -8.485], [-1.259, 5.061, -8.481], [-3.758, 0.766, -8.48], [-2.531, 2.898, -8.387], [-3.785, -0.711, -8.063], [-5.019, -2.897, -8.048], [-1.255, -0.732, -8.029], [-5.033, 1.444, -7.981], [-1.253, 3.635, -7.94], [-3.78, 3.617, -7.928], [-2.52, 1.458, -7.92], [-3.774, -0.724, -6.446], [-5.029, -2.902, -6.446], [-1.26, -0.724, -6.439], [-5.037, 1.449, -6.414], [-2.515, 1.448, -6.391], [-3.782, 3.636, -6.396], [-1.257, 3.635, -6.39], [-1.258, 6.546, -5.928], [-3.78, -2.174, -5.918], [-5.03, -0.002, -5.91], [-2.518, -0.007, -5.913], [-1.253, 2.178, -5.904], [-2.519, 4.366, -5.902], [-3.78, 2.178, -5.894], [-3.782, -2.177, -4.368], [-5.032, 0.0, -4.362], [-0.001, 0.001, -4.373], [-2.518, -0.005, -4.366], [-2.516, 4.366, -4.36], [-3.776, 2.179, -4.357], [-1.254, 2.18, -4.361], [-5.034, -1.452, -3.849], [-1.258, 5.091, -3.853], [-3.776, 0.724, -3.85], [-5.037, 2.908, -3.855], [-1.257, 0.725, -3.854], [-2.516, 2.909, -3.85], [-2.519, -1.454, -3.851], [-5.036, -1.454, -2.313], [-1.259, 5.088, -2.313], [-3.777, 0.727, -2.313], [-5.036, 2.907, -2.313], [-1.259, 0.727, -2.313], [-2.518, 2.907, -2.313], [-2.518, -1.454, -2.313], [-3.777, -0.727, -1.799], [-5.036, 1.454, -1.799], [-2.518, 1.454, -1.799], [-3.777, 3.634, -1.799], [-5.036, -2.907, -1.799], [-1.259, 3.634, -1.799], [-1.259, -0.727, -1.799], [-3.777, -0.727, -0.257], [-5.036, 1.454, -0.257], [-2.518, 1.454, -0.257], [-3.777, 3.634, -0.257], [-5.036, -2.907, -0.257], [-1.259, 3.634, -0.257], [-1.259, -0.727, -0.257], [-2.518, 0.0, 0.257], [-3.777, 2.18, 0.257], [-1.259, 2.18, 0.257], [-2.518, 4.361, 0.257], [-3.777, -2.18, 0.257], [-5.036, 0.0, 0.257], [-1.259, 6.541, 0.257], [-2.518, 0.0, 1.799], [-3.777, 2.18, 1.799], [-1.259, 2.18, 1.799], [-2.518, 4.361, 1.799], [-3.777, -2.18, 1.799], [-5.036, 0.0, 1.799], [-1.259, 6.541, 1.799], [-1.259, 0.727, 2.313], [-2.518, 2.907, 2.313], [-5.036, -1.454, 2.313], [-1.259, 5.088, 2.313], [-2.518, -1.454, 2.313], [-3.777, 0.727, 2.313], [-5.036, 2.907, 2.313], [-1.261, 0.725, 3.852], [-2.519, 2.908, 3.854], [-5.035, -1.45, 3.85], [-1.259, 5.088, 3.85], [-2.519, -1.455, 3.856], [-3.779, 0.729, 3.85], [-5.031, 2.906, 3.854], [-5.034, -2.907, 4.356], [-2.522, 1.455, 4.363], [-1.259, -0.73, 4.365], [-5.034, 1.451, 4.367], [-1.259, 3.64, 4.363], [-3.78, -0.723, 4.366], [-3.774, 3.632, 4.372], [-5.033, -2.905, 5.892], [-2.524, 1.457, 5.904], [-1.259, -0.728, 5.907], [-1.26, 3.641, 5.911], [-3.784, -0.729, 5.914], [-5.029, 1.449, 5.917], [-3.777, 3.631, 5.923], [-1.263, 2.186, 6.388], [-2.523, 0.001, 6.388], [-5.027, -4.362, 6.396], [-3.776, -2.18, 6.413], [-3.78, 2.179, 6.444], [-2.519, 4.36, 6.438], [-5.038, -0.002, 6.45], [-1.259, 2.176, 7.917], [-5.032, -4.346, 7.93], [-2.522, -0.002, 7.942], [-3.782, -2.171, 7.974], [-2.523, 4.365, 8.027], [-3.793, 2.172, 8.046], [-5.03, -0.019, 8.068], [-1.243, 0.737, 8.384], [-5.055, -1.499, 8.475], [-5.067, 2.935, 8.485], [-1.261, 5.119, 8.489], [-2.511, 2.88, 8.486], [-2.521, -1.43, 8.48], [-3.753, 0.701, 8.514], [-2.477, -0.02, 10.283], [-2.307, 2.508, 10.292], [-1.428, 5.506, 10.295], [-4.96, -2.815, 10.318], [-3.788, -1.359, 11.738], [-1.214, 0.757, 12.236], [-5.041, 0.057, 15.279], [-2.525, 2.24, 15.29], [-4.401, -3.216, 15.286], [-1.891, -1.041, 15.285], [-0.629, 2.596, 16.837], [-3.147, 0.415, 16.837], [-1.261, 5.869, 16.836], [-3.778, 3.689, 16.847], [-5.036, 0.056, 18.388], [-2.516, 2.234, 18.394], [-4.409, -3.215, 18.395], [-1.888, -1.032, 18.395], [-3.787, -1.399, 21.627], [-1.267, 0.778, 21.633], [-4.415, 1.865, 21.626], [-1.894, 4.049, 21.625], [-0.643, 2.595, 23.184], [-3.16, 0.416, 23.184], [-1.27, 5.864, 23.184], [-3.788, 3.683, 23.172], [-3.783, -1.408, 24.73], [-1.268, 0.775, 24.742], [-4.416, 1.873, 24.734], [-1.906, 4.047, 24.734]]}, "structure_relaxed_in_r2scan": {"lattice_angstrom": [[-1.259, 6.541, 0.0], [-5.035, -4.361, 0.0], [2.406, 1.749, 40.004]], "species": ["S", "S", "Ta", "S", "S", "Ta", "C", "C", "C", "C", "C", "C", "C", "C", "C", "C", "C", "C", "C", "C", "C", "C", "C", "C", "C", "C", "C", "C", "C", "C", "C", "C", "C", "C", "C", "C", "C", "C", "C", "C", "C", "C", "C", "C", "C", "C", "C", "C", "C", "C", "C", "C", "C", "C", "C", "C", "C", "C", "C", "C", "C", "C", "C", "C", "C", "C", "C", "C", "C", "C", "C", "C", "C", "C", "C", "C", "C", "C", "C", "C", "C", "C", "C", "C", "C", "C", "C", "C", "C", "C", "C", "C", "C", "C", "C", "C", "C", "C", "C", "C", "C", "C", "C", "C", "C", "C", "C", "C", "C", "C", "C", "C", "C", "C", "C", "C", "C", "C", "C", "C", "C", "C", "C", "C", "C", "C", "C", "C", "C", "C", "C", "C", "Ta", "S", "S", "Ta", "S", "S", "S", "S", "S", "S", "Ta", "Ta", "Ta", "Ta", "S", "S", "S", "S", "S", "S", "S", "S", "Ta", "Ta", "Ta", "Ta", "S", "S", "S", "S"], "cartesian_positions_angstrom": [[-2.567, 2.859, -12.223], [-5.076, 0.679, -11.721], [-3.865, 2.079, -10.317], [-1.468, 1.113, -10.319], [-2.348, -1.862, -10.326], [-1.327, 3.634, -10.301], [-5.059, -1.432, -8.509], [-1.27, 0.756, -8.489], [-2.512, -1.489, -8.502], [-5.009, 2.884, -8.491], [-1.251, 5.066, -8.467], [-3.754, 0.764, -8.476], [-2.532, 2.901, -8.394], [-3.784, -0.713, -8.089], [-5.02, -2.898, -8.051], [-1.253, -0.733, -8.039], [-5.032, 1.441, -7.997], [-1.256, 3.636, -7.946], [-3.783, 3.622, -7.934], [-2.515, 1.458, -7.926], [-3.775, -0.726, -6.452], [-5.028, -2.905, -6.444], [-1.263, -0.722, -6.444], [-5.038, 1.451, -6.414], [-2.512, 1.452, -6.399], [-3.778, 3.635, -6.401], [-1.26, 3.63, -6.387], [-1.26, 6.542, -5.932], [-3.777, -2.176, -5.924], [-5.03, -0.001, -5.924], [-2.521, -0.002, -5.922], [-1.254, 2.176, -5.907], [-2.519, 4.364, -5.912], [-3.776, 2.177, -5.902], [-3.779, -2.177, -4.371], [-5.03, -0.002, -4.367], [-0.001, 0.002, -4.374], [-2.519, -0.004, -4.371], [-2.516, 4.366, -4.366], [-3.778, 2.181, -4.363], [-1.253, 2.178, -4.362], [-5.034, -1.454, -3.854], [-1.256, 5.088, -3.858], [-3.775, 0.727, -3.856], [-5.037, 2.908, -3.858], [-1.258, 0.725, -3.856], [-2.515, 2.909, -3.857], [-2.518, -1.453, -3.855], [-5.036, -1.454, -2.313], [-1.259, 5.088, -2.313], [-3.777, 0.727, -2.313], [-5.036, 2.907, -2.313], [-1.259, 0.727, -2.313], [-2.518, 2.907, -2.313], [-2.518, -1.454, -2.313], [-3.777, -0.727, -1.799], [-5.036, 1.454, -1.799], [-2.518, 1.454, -1.799], [-3.777, 3.634, -1.799], [-5.036, -2.907, -1.799], [-1.259, 3.634, -1.799], [-1.259, -0.727, -1.799], [-3.777, -0.727, -0.257], [-5.036, 1.454, -0.257], [-2.518, 1.454, -0.257], [-3.777, 3.634, -0.257], [-5.036, -2.907, -0.257], [-1.259, 3.634, -0.257], [-1.259, -0.727, -0.257], [-2.518, 0.0, 0.257], [-3.777, 2.18, 0.257], [-1.259, 2.18, 0.257], [-2.518, 4.361, 0.257], [-3.777, -2.18, 0.257], [-5.036, 0.0, 0.257], [-1.259, 6.541, 0.257], [-2.518, 0.0, 1.799], [-3.777, 2.18, 1.799], [-1.259, 2.18, 1.799], [-2.518, 4.361, 1.799], [-3.777, -2.18, 1.799], [-5.036, 0.0, 1.799], [-1.259, 6.541, 1.799], [-1.259, 0.727, 2.313], [-2.518, 2.907, 2.313], [-5.036, -1.454, 2.313], [-1.259, 5.088, 2.313], [-2.518, -1.454, 2.313], [-3.777, 0.727, 2.313], [-5.036, 2.907, 2.313], [-1.262, 0.726, 3.858], [-2.518, 2.908, 3.856], [-5.036, -1.453, 3.856], [-1.258, 5.087, 3.855], [-2.518, -1.455, 3.858], [-3.778, 0.727, 3.854], [-5.034, 2.908, 3.858], [-5.035, -2.907, 4.361], [-2.524, 1.456, 4.364], [-1.259, -0.731, 4.366], [-5.033, 1.451, 4.371], [-1.258, 3.638, 4.37], [-3.779, -0.725, 4.366], [-3.775, 3.632, 4.374], [-5.037, -2.908, 5.9], [-2.523, 1.459, 5.908], [-1.256, -0.73, 5.912], [-1.258, 3.638, 5.922], [-3.782, -0.727, 5.924], [-5.032, 1.446, 5.925], [-3.776, 3.634, 5.932], [-1.263, 2.184, 6.397], [-2.517, 0.004, 6.386], [-5.031, -4.365, 6.402], [-3.777, -2.179, 6.413], [-3.784, 2.18, 6.445], [-2.516, 4.357, 6.446], [-5.037, -0.005, 6.451], [-1.262, 2.175, 7.925], [-5.028, -4.349, 7.935], [-2.52, -0.003, 7.944], [-3.779, -2.168, 7.996], [-2.524, 4.366, 8.041], [-3.793, 2.169, 8.052], [-5.028, -0.015, 8.087], [-1.244, 0.732, 8.395], [-5.059, -1.492, 8.475], [-5.061, 2.931, 8.491], [-1.263, 5.122, 8.502], [-2.507, 2.875, 8.49], [-2.525, -1.431, 8.467], [-3.753, 0.702, 8.508], [-2.448, 0.001, 10.3], [-2.306, 2.521, 10.32], [-1.427, 5.496, 10.327], [-4.946, -2.806, 10.317], [-3.735, -1.406, 11.72], [-1.207, 0.773, 12.223], [-5.047, 0.053, 15.291], [-2.531, 2.231, 15.305], [-4.416, -3.22, 15.304], [-1.9, -1.038, 15.295], [-0.631, 2.623, 16.852], [-3.154, 0.429, 16.851], [-1.265, 5.88, 16.85], [-3.778, 3.713, 16.857], [-5.048, 0.049, 18.402], [-2.53, 2.224, 18.399], [-4.42, -3.226, 18.399], [-1.9, -1.04, 18.406], [-3.774, -1.394, 21.622], [-1.256, 0.784, 21.622], [-4.403, 1.872, 21.618], [-1.883, 4.056, 21.622], [-0.636, 2.572, 23.171], [-3.15, 0.399, 23.171], [-1.263, 5.852, 23.171], [-3.784, 3.664, 23.164], [-3.773, -1.4, 24.721], [-1.256, 0.779, 24.73], [-4.403, 1.871, 24.723], [-1.887, 4.05, 24.718]]}}], "run_times": ["structure search with the learned potential PET-MAD (162 atoms): 885 s on 16 vCPUs (AMD EPYC).", "r²SCAN relaxation in our DFT code (162 atoms): 124 s on 16 vCPUs (AMD EPYC).", "r²SCAN single point in our DFT code (162 atoms): 604 s on 16 vCPUs (AMD EPYC)."]}